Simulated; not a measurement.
{"formula": "CaZnOS", "space_group": "P6_3mc", "property": "relaxed structure and ground state", "method": {"name": "PBE", "program": "dft", "in_general": "The crystal is relaxed with density functional theory in a plane-wave PAW code, using PBE, a GGA functional, with spin. DFT starts from a learned potential's guess (PET-MAD or PET-OMat) where that lies near the starting structure, and from the starting structure too where the guess goes far. A few collinear magnetic orders are tried wherever a moment survives, and the relaxation keeps the starting symmetry unless such an order lowers it. All this is at 0 K, for perfectly ordered crystals, without zero-point energy, spin–orbit coupling, a Hubbard U or long-range dispersion forces."}, "structure": {"cell": {"a": 3.775, "c": 11.481}, "sites": [["Ca", "2b", "1/3", "2/3", 0], ["Zn", "2a", 0, 0, 0.2282], ["O", "2a", 0, 0, 0.0607], ["S", "2b", "1/3", "2/3", 0.3103]], "relaxed_in": "PBE", "starting_structure": "a calculated one from the Materials Project", "before_relaxation": {"space_group": "P6_3mc", "cell": {"a": 3.779, "c": 11.515}, "sites": [["Ca", "2b", "1/3", "2/3", 0], ["Zn", "2a", 0, 0, 0.2287], ["O", "2a", 0, 0, 0.0609], ["S", "2b", "1/3", "2/3", 0.3107]]}}, "values": {"volume_Å3_per_atom": 17.71, "density_g_per_cm3": 3.6, "formation_energy_eV_per_atom": -1.876, "band_gap_eV": 2.69, "least_direct_gap_eV": 2.69, "magnetic_order": "none"}, "notes_on_the_results": {"notes": ["Relaxed CaZnOS: space group P6_3mc, 8 atoms in the primitive cell, 17.71 Å³ per atom, 3.60 g/cm³", "Neighbours: Ca has 3 O at 2.29 Å and 3 S at 3.08 Å [CaO₃S₃ octahedron, angles 76 to 111°; 1 more S at 3.56 Å]. Zn has 1 O at 1.92 Å and 3 S at 2.37 Å [ZnOS₃ tetrahedron, angles 105 to 113°]. O has 1 Zn at 1.92 Å and 3 Ca at 2.29 Å. S has 3 Zn at 2.37 Å and 3 Ca at 3.08 Å. The shortest Ca–Zn distance is 3.41 Å, Ca–Ca 3.78 Å and Zn–Zn 3.78 Å.", "Formation energy: −1.876 eV per atom, from fcc Ca (space group Fm-3m), hcp Zn (space group P6_3/mmc), O₂ molecules and orthorhombic S₈ (space group Fddd).", "Magnetism: no moments survive from a start with parallel spins.", "Band gap (PBE): 2.69 eV, direct, at Γ."]}, "run_times": {"this_calculation": ["PBE single point, 2 runs (8 atoms): 7 s (400 k-points) and 8 s (72 k-points, spin-polarised) on 4 vCPUs.", "PBE relaxation (8 atoms, 72 k-points, 6 steps): 7 s on 4 vCPUs (AMD EPYC).", "PBE single point with band energies, 2 runs (8 atoms, 72 k-points): 5 s (bands at 3 k-points) and 8 s (bands at 63 k-points) on 4 vCPUs.", "Together these used 2.3 vCPU-minutes."]}}